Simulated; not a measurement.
{"series": "Core levels after a step on zinc-blende ZnS(110), with one H₂S for each top Zn, a third of them split into SH and H: MMe₃ binds at S–H and loses Me as CH₄", "what_changes": "the central atom M", "about": "These values are gathered from the members' own records, and the series may have further members that aren't given here. A pair of members is compared in the methods that have both. The methods disagree on it if two put it in opposite orders, each by more than any stated margin, and it's otherwise too close to tell if one is within that margin. Signs are counted likewise. A percentage is null where the mean size is within the margin. Agreement between methods doesn't show that they're right.", "quantities": [{"quantity": "C 1s binding energy from the clean face's vacuum level, in eV", "methods_and_checks": ["Plane-wave PAW DFT in VASP 6.6.1, as the difference of total energies with and without a core hole, corrected on a surface for the hole's periodic images. Each functional takes the same structure, which r²SCAN+rVV10 in our DFT code relaxed, mostly from a learned potential's proposal. Each element's binding energies are tied to one measured line, so the functionals' agreement on their size shows little, and it's their changes between members that test them. The runs have a frozen core, and on our test molecules r²SCAN's 2p shifts of Al, Si, P and S were on average 6 to 7% larger than all-electron PySCF's, by up to 0.6 eV, and some metals' were off by as large a share or more. A small shift whose initial- and final-state parts nearly cancel can be off by a larger one. A member with unlike atoms of an element gives the sort that its note names. Unless the quantity names an element, that atom can be of another element from one member to the next, as the one that binds comes first. Outside metals each face has its own zero, its vacuum level, so a change of binding energy between faces includes that of their potentials, and spectra wouldn't show it as it stands. Members can differ in their site and coverage, and their own records have the known errors."], "members": [{"member": "Al (monomer)", "note": "1s of C in C2H6Al, bonded to 3 H and Al; its sort is unchecked against measurements", "r²SCAN": 288.08, "HSE06": 288.11, "PBEsol": 288.15}, {"member": "In", "note": "1s of C in C2H6In, bonded to 3 H and In; its sort is unchecked against measurements", "r²SCAN": 288.51, "HSE06": 288.56, "PBEsol": 288.59}], "agreement": {"margin": 0.1, "all methods": {"on_each_member's_sign": {"agree": 2, "disagree": 0}, "on_each_pair's_order": {"agree": 1, "disagree": 0}}, "HSE06 against r²SCAN": {"on_each_member's_sign": {"agree": 2, "disagree": 0}, "on_each_pair's_order": {"agree": 1, "disagree": 0}, "mean_difference": 0.04, "mean_absolute_difference_as_percent_of_the_mean_size": 0.0, "mean_absolute_difference_in_changes_between_members_as_percent_of_their_mean_size": 4.7}, "PBEsol against r²SCAN": {"on_each_member's_sign": {"agree": 2, "disagree": 0}, "on_each_pair's_order": {"agree": 1, "disagree": 0}, "mean_difference": 0.075, "mean_absolute_difference_as_percent_of_the_mean_size": 0.0, "mean_absolute_difference_in_changes_between_members_as_percent_of_their_mean_size": 2.3}}}, {"quantity": "shift from the substrate's own line, of a surface atom that the species has changed, in eV", "methods_and_checks": ["Plane-wave PAW DFT in VASP 6.6.1, as the difference of total energies with and without a core hole, corrected on a surface for the hole's periodic images. Each functional takes the same structure, which r²SCAN+rVV10 in our DFT code relaxed, mostly from a learned potential's proposal. Each element's binding energies are tied to one measured line, so the functionals' agreement on their size shows little, and it's their changes between members that test them. The runs have a frozen core, and on our test molecules r²SCAN's 2p shifts of Al, Si, P and S were on average 6 to 7% larger than all-electron PySCF's, by up to 0.6 eV, and some metals' were off by as large a share or more. A small shift whose initial- and final-state parts nearly cancel can be off by a larger one. A member with unlike atoms of an element gives the sort that its note names. Unless the quantity names an element, that atom can be of another element from one member to the next, as the one that binds comes first. Outside metals each face has its own zero, its vacuum level, so a change of binding energy between faces includes that of their potentials, and spectra wouldn't show it as it stands. Members can differ in their site and coverage, and their own records have the known errors."], "members": [{"member": "Al (monomer)", "note": "2p3/2 of surface S bonded to H and Zn, and to Al of the species; its sort is unchecked against measurements", "r²SCAN": 0.83, "HSE06": 0.85, "PBEsol": 0.71}, {"member": "In", "note": "2p3/2 of surface S bonded to H and Zn, and to In of the species; its sort is unchecked against measurements", "r²SCAN": 0.69, "HSE06": 0.72, "PBEsol": 0.6}], "agreement": {"margin": 0.1, "all methods": {"on_each_member's_sign": {"agree": 2, "disagree": 0}, "on_each_pair's_order": {"agree": 1, "disagree": 0}}, "HSE06 against r²SCAN": {"on_each_member's_sign": {"agree": 2, "disagree": 0}, "on_each_pair's_order": {"agree": 1, "disagree": 0}, "mean_difference": 0.025, "mean_absolute_difference_as_percent_of_the_mean_size": 3.3, "mean_absolute_difference_in_changes_between_members_as_percent_of_their_mean_size": 7.1}, "PBEsol against r²SCAN": {"on_each_member's_sign": {"agree": 2, "disagree": 0}, "on_each_pair's_order": {"agree": 1, "disagree": 0}, "mean_difference": -0.105, "mean_absolute_difference_as_percent_of_the_mean_size": 13.8, "mean_absolute_difference_in_changes_between_members_as_percent_of_their_mean_size": 21.4}}}]}